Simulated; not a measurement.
{"formula": "Ba2AgIn3Sn4", "space_group": "P-4m2", "property": "Mössbauer parameters", "of": {"nucleus": "119Sn"}, "method": {"name": "r²SCAN", "program": "dft", "known_error": "In our tests its isomer shifts missed 27 measured ones by 0.12 mm/s on average, and its splittings were typically a quarter off, and too large for tin(II)."}, "notes": ["The parameters are for atoms at rest. Velocities are for the γ ray of 23.87 keV. The splitting has the sign of eQVzz, for the excited level's tabulated quadrupole moment Q of −132 mb (Stone, IAEA, INDC(NDS)-0833, 2021). A site's number counts its element's sites in the structure's order.", "The isomer shift is against CaSnO₃ or SnO₂, from the density at the nucleus by a straight line that is fitted to the measured shifts of 27 sites. How well it ranks similar crystals hasn't been tested.", "Spin–orbit coupling is left out, which can move the gradients at and beside In and Sn. In our tests it moved some heavy elements' by next to nothing, and Bi's in Bi₂Se₃ by over half.", "The remaining notes are on the crystal's structure and ground state.", "r²SCAN puts grey tin, the reference for Sn, about 0.1 eV per atom too far below white tin, the metal (against the real difference in Mehl et al., arXiv:2010.07168). So a metal's formation energy can be about 0.1 eV too high for each Sn atom, as our fit to measured intermetallics also finds, with a wide scatter. That changes its energy above the hull only where elemental Sn is a competing phase."], "structure": {"cell": {"a": 5.167, "c": 11.374}, "sites": [["Ba", "2g", 0, 0.5, 0.24], ["Ag", "1a", 0, 0, 0], ["In", "1b", 0.5, 0.5, 0], ["In", "2g", 0, 0.5, 0.629], ["Sn", "1c", 0.5, 0.5, 0.5], ["Sn", "1d", 0, 0, 0.5], ["Sn", "2g", 0, 0.5, 0.8774]], "relaxed_in": "r²SCAN", "starting_structure": "a calculated one from the Alexandria database"}, "values": {"sites": {"Sn1": {"isomer_shift_mm_per_s": 2.48, "quadrupole_splitting_mm_per_s": 1.12, "Vzz_1e21_V_per_m2": -13.5, "asymmetry": 0, "Vzz_axis": "along c"}, "Sn2": {"isomer_shift_mm_per_s": 2.47, "quadrupole_splitting_mm_per_s": 1.23, "Vzz_1e21_V_per_m2": -14.8, "asymmetry": 0, "Vzz_axis": "along c"}, "Sn3": {"isomer_shift_mm_per_s": 1.97, "quadrupole_splitting_mm_per_s": 0.83, "Vzz_1e21_V_per_m2": -9.87, "asymmetry": 0.34, "Vzz_axis": "at right angles to c"}}, "mean_isomer_shift_mm_per_s": 2.22}, "ground_state": {"method": "r²SCAN", "program": "dft", "energy_above_hull_meV_per_atom": 41, "magnetic_order": "none"}, "notes_on_the_results": {"notes": ["By Löwdin's projections, Sn1's valence shell holds 1.45 s and 2.57 p electrons, of which the p orbital along the axis of Vzz holds 0.99 electrons, and the two across it 0.79 each on average; Sn2's valence shell holds 1.45 s and 2.58 p electrons, of which the p orbital along the axis of Vzz holds 1.00 electrons, and the two across it 0.79 each on average; Sn3's valence shell holds 1.35 s and 2.97 p electrons, of which the p orbital along the axis of Vzz holds 1.16 electrons, and the two across it 0.90 each on average. These counts move charge from anions to cations, so they compare only between sites with like neighbours, and to about 0.03 electron. In our tests such counts followed large changes of a gradient, but not always those of about 10%. In a few test crystals an s electron was worth about +3.6 mm/s of shift, and a p electron −0.4."]}, "run_times": {"this_property": ["r²SCAN single point with electric field gradients, 2 runs (10 atoms): 20 s (648 k-points) and 30 s (1,210 k-points) on 16 vCPUs (AMD EPYC).", "r²SCAN single point (10 atoms, 294 k-points): 48 s on 4 vCPUs (AMD EPYC).", "Together these used 17 vCPU-minutes."]}}